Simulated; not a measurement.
{"formula": "Rb3Np2O5F2", "space_group": "I4/mmm", "property": "effective masses", "method": {"name": "r²SCAN without spin–orbit coupling or phonons, as the bare bands' conductivity masses, averaged over each edge's carriers at 300 K", "program": "The DFT code and BoltzTraP2 26.3.1"}, "notes": ["A carrier's mass is the harmonic mean over directions.", "The distance to the next band is the least at one k-point, among the states within 0.1 eV of the edge.", "The masses are averaged over magnetic domains.", "A density-of-states mass is that of one band with both spins which would hold as many carriers.", "The moments are held in their order, which a real crystal may have lost at 300 K. Another order, even of nearly the same energy, can halve or double a heavy mass.", "Values are capped at 50 mₑ. A heavier mass is only rough, and the interpolation's noise can make it far too light.", "In reality an actinide's 5f bands are much changed by spin–orbit coupling and by correlation, which are left out, so the figures for any edge that is made of them are only a rough guide.", "The remaining notes are on the crystal's structure and ground state.", "A partly filled 5f shell has several states in r²SCAN, and a calculation can end in one that is up to 0.1 eV per atom above the lowest, with another gap and another ranking of the magnetic orders.", "The ground state's moments on neptunium are the spins alone, without the orbital moments that spin–orbit coupling brings. The real moments on neptunium, and their order, may be quite different, or they may vanish.", "r²SCAN puts the filled 5f levels of neptunium too high and the empty ones too low, so the real gap may be much wider than r²SCAN's, as it was by 1.5 to 2 eV in our tests of three dioxides.", "r²SCAN can choose the wrong magnetic order, or give one to a crystal that really has none."], "caution": "Some of these results are doubtful; see the notes after them.", "values": {"electron_mass_mₑ": 5.3, "electron_masses_by_direction_mₑ": {"in the ab plane": 3.5, "along c": "over 50"}, "electron_density_of_states_mass_mₑ": 4.2, "effective_density_of_conduction_states_at_300_K_per_cm3": 2.2e+20, "distance_to_the_next_conduction_band_of_its_spin_eV": 0.0, "distance_to_the_conduction_bottom_of_the_other_spin_eV": 0.62, "hole_mass_mₑ": 8.5, "hole_masses_by_direction_mₑ": {"in the ab plane": 5.7, "along c": "over 50"}, "hole_density_of_states_mass_mₑ": 6.5, "effective_density_of_valence_states_at_300_K_per_cm3": 4.2e+20, "distance_to_the_next_valence_band_of_its_spin_eV": 0.0, "distance_to_the_valence_top_of_the_other_spin_eV": 1.76}, "structure": {"cell": {"a": 4.318, "c": 23.512}, "sites": [["Rb", "2a", 0, 0, 0], ["Rb", "4e", 0, 0, 0.188], ["Np", "4e", 0, 0, 0.4076], ["O", "2b", 0, 0, 0.5], ["O", "8g", 0, 0.5, 0.0976], ["F", "4e", 0, 0, 0.3073]], "relaxed_in": "r²SCAN", "starting_structure": "a calculated one from the Alexandria database"}, "ground_state": {"method": "r²SCAN", "program": "dft", "energy_above_hull_meV_per_atom": 49, "magnetic_order": "ferromagnetic", "kind_of_order_is_decided_in_this_method": false}, "notes_on_the_results": {"notes": ["Electrons: 3.52 mₑ in the ab plane and 880 along c, with a harmonic mean of 5.28. Their density-of-states mass, that of one band with both spins which would hold as many carriers as all their valleys do, is 4.24 mₑ. At the edge's own wavevector, the next band of its spin lies 0.17 eV higher. Among the states within 0.1 eV of the edge, that vertical distance falls to zero. The other spin's edge lies about 0.62 eV higher.", "Holes: 5.74 mₑ in the ab plane and 160 along c, with a harmonic mean of 8.46. Their density-of-states mass, that of one band with both spins which would hold as many carriers as all their valleys do, is 6.50 mₑ. At the edge's own wavevector, the next band of its spin lies 0.18 eV lower. Among the states within 0.1 eV of the edge, that vertical distance falls to zero. The other spin's edge lies about 1.76 eV lower.", "HSE06 puts a band edge in another valley, so the masses may differ from these.", "The gap of these bands, 0.83 eV, is well under HSE06's, 2.63, so their edges may be other states than the real ones, or have other shapes.", "The magnetic cell is twice as large as the crystal's primitive cell. That folds the bands, so the next band can be the same one, brought from another wavevector.", "The remaining notes are on the crystal's structure and ground state.", "The magnetic order is undecided, since an order that lay near or below parallel spins in rougher runs has no final run on this structure.", "A distortion to a lower symmetry strains the crystal by up to 0.2% and shifts atoms by up to 0.07 Å, which is averaged out in the structure that is given."], "on_the_method": {"known_error": "We have no test on magnets or on bands as narrow as its electrons' and holes', whose masses depend strongly on the functional, and whose real carriers often hop as small polarons."}}, "run_times": {"this_property": ["r²SCAN single point with band energies, 6 runs (24 atoms, 48 k-points, spin-polarised): from 86 s (bands at 1 k-point) to 6.4 min (bands at 320 k-points) on 16 vCPUs (Intel Xeon), summing to 21 min.", "BoltzTraP2, band interpolation and Boltzmann transport (24 atoms, 16 bands, 459 irreducible k-points): 10 s on 4 vCPUs (AMD EPYC).", "Together these used 5.6 vCPU-hours."]}}